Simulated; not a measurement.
{"formula": "CrV2O6", "space_group": "C2", "property": "refractive index and optical absorption", "method": {"name": "r²SCAN+U by independent particles, moved to HSE06's gap, without excitons, local fields, phonons or spin–orbit coupling", "program": "dft", "known_error": "We have no test on magnets, and in our tests on 54 other crystals with direct gaps over 1.2 eV, it missed the refractive index measured below the gap by 3% on average."}, "notes": ["The onsets share the error of HSE06's gap. In our tests on 44 magnetic insulators of 3d metals, HSE06 missed the measured gap, mostly an edge of absorption, by 0.7 eV on average, and was usually too wide.", "Coordinates of k are in the reciprocal axes of the conventional cell.", "The remaining notes are on the crystal's structure and ground state.", "In our tests on oxides, the gap in r²SCAN with a U missed measured ones by 0.5 eV on average, and was about as often too wide as too narrow.", "r²SCAN+U can choose the wrong magnetic order, or give one to a crystal that really has none."], "caution": "Some of these results are doubtful; see the notes after them.", "structure": {"cell": {"a": 10.204, "b": 8.968, "c": 5.41, "beta": 110.75}, "sites": [["Cr", "2a", 0, 0, 0], ["Cr", "2b", 0, 0.1598, 0.5], ["V", "4c", 0.2082, 0.6797, 0.0279], ["V", "4c", 0.2175, 0.4677, 0.56], ["O", "4c", 0.0993, 0.0053, 0.3856], ["O", "4c", 0.1109, 0.157, 0.8879], ["O", "4c", 0.1329, 0.3069, 0.4611], ["O", "4c", 0.137, 0.6079, 0.7195], ["O", "4c", 0.1561, 0.5764, 0.2349], ["O", "4c", 0.1644, 0.8674, 0.0462]], "relaxed_in": "r²SCAN+U (U = 1 eV on Cr and 1 eV on V)", "starting_structure": "a calculated one from the Materials Project"}, "values": {"refractive_index_at_long_wavelengths": 2.2, "electronic_permittivity": 4.84, "refractive_index_at_589_nm": 2.33, "refractive_index_at_589_nm_by_polarisation": {"at 55° from a": 2.25, "at 34° from c": 2.36, "along b": 2.4}, "birefringence_at_long_wavelengths": 0.113, "birefringence_at_589_nm": 0.147, "abbe_number": null, "onset_of_direct_absorption_at_1_per_μm_eV": 2.75, "onset_above_band_gap_eV": 0.11, "onset_of_direct_absorption_at_10_per_μm_eV": 2.91, "direct_absorption_at_589_nm_per_μm": 0, "efficiency_of_an_ideal_solar_cell_0.5_μm_thick_by_direct_absorption_percent": 7.6}, "ground_state": {"method": "r²SCAN+U", "program": "dft", "energy_above_hull_meV_per_atom": 60, "magnetic_order": "ferromagnetic"}, "notes_on_the_results": {"notes": ["Every transition is moved up by 1.38 eV, which makes the least direct gap 2.74 eV, as in HSE06. The band gap in HSE06 is 2.63 eV, and without phonons nothing is absorbed between the two.", "The transition across r²SCAN+U's least direct gap, at a point near k = (0.22, 0.02, 0.15), is weak: its Kane energy 2|p|²/m is 0.06 eV, as a mean over polarisations. The first transition at that point whose mean Kane energy is 1 eV or more lies 2.87 eV higher.", "The polarisations' onsets lie close together: their spread, from where one reaches 1 per μm to where all do, is 0.03 eV.", "Up to 10 eV, the mean ε₂, smoothed by 0.1 eV, has peaks of 1.9 at 3.0 eV, 2.3 at 3.9 eV and 5.4 at 6.2 eV.", "The mean index rises by 0.1611 from 656 to 486 nm, for an Abbe number of 8.3, which doesn't count, since the crystal absorbs at or near those wavelengths.", "Sunlight (AM1.5G) offers 4.7 mA/cm² above the band gap of 2.63 eV, of which a film 500 nm thick on a mirror, with no reflection at its front, absorbs 3.5 by direct transitions. With only the radiative loss of a perfect absorber with that gap, a film's efficiency would be 7.6%. That is as uncertain as the absorption near the edge.", "The shift exceeds the gap that it corrects, so the strength of the absorption near the edge is uncertain. Where that absorption is strong, the index is uncertain too, even at long wavelengths. In a magnet one shift for all transitions is crude, and those within an ion's own shell, which colour many such crystals, are missing.", "The remaining notes are on the crystal's structure and ground state.", "Another structure of this formula, one built by analogy with a form of CrTa₂O₆, in space group Pc, lies 29 meV per atom below the crystal."]}, "run_times": {"this_property": ["HSE06 single point with band energies (18 atoms, 36 k-points, bands at 7 k-points, spin-polarised): 62 s on 16 vCPUs (AMD EPYC).", "r²SCAN+U single point with independent-particle optics (18 atoms, 196 k-points, 162 bands, k·p interpolation between the k-points, spin-polarised): 71 s on 16 vCPUs (AMD EPYC).", "r²SCAN+U single point with independent-particle optics (18 atoms, 196 k-points, 1 k-point for the optics, 54 empty bands, spin-polarised): 62 s on 16 vCPUs (AMD EPYC).", "Together these used 52 vCPU-minutes."]}}